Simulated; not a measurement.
{"formula": "CdSnO3", "space_group": "R-3", "property": "effective masses", "method": {"name": "r²SCAN without spin–orbit coupling or phonons, as the bare bands' conductivity masses, averaged over each edge's carriers at 300 K", "program": "The DFT code and BoltzTraP2 26.3.1", "known_error": "We have no test on bands as narrow as its holes', whose masses depend strongly on the functional, and whose real carriers often hop as small polarons, while in our tests the electrons' masses of 12 semiconductors were 8% off HSE06's."}, "notes": ["A carrier's mass is the harmonic mean over directions.", "The distance to the next band is the least at one k-point, among the states within 0.1 eV of the edge.", "Coordinates of k are in the reciprocal axes of the conventional cell.", "The remaining notes are on the crystal's structure and ground state.", "The gap of an oxide of Zn, Cd, In or tetravalent Sn in r²SCAN is often half the real one."], "values": {"electron_mass_mₑ": 0.21, "electron_masses_by_direction_mₑ": {"in the ab plane": 0.21, "along c": 0.22}, "electron_density_of_states_mass_mₑ": 0.21, "effective_density_of_conduction_states_at_300_K_per_cm3": 2.4e+18, "conduction_bottom_at": "Γ", "distance_to_the_next_conduction_band_eV": 4.47, "hole_mass_mₑ": 3.8, "hole_masses_by_direction_mₑ": {"in the ab plane": 6.6, "along c": 2.0}, "hole_density_of_states_mass_mₑ": 15, "effective_density_of_valence_states_at_300_K_per_cm3": 1.4e+21, "valence_top_at": "near k = (0.22, −0.06, 0.43)", "distance_to_the_next_valence_band_eV": 0.0}, "structure": {"cell": {"a": 5.476, "c": 15.021}, "sites": [["Cd", "6c", 0, 0, 0.1343], ["Sn", "6c", 0, 0, 0.3458], ["O", "18f", 0.0202, 0.3847, 0.9235]], "relaxed_in": "r²SCAN", "starting_structure": "a calculated one from the Materials Project"}, "ground_state": {"method": "r²SCAN", "program": "dft", "energy_above_hull_meV_per_atom": 1, "magnetic_order": "none"}, "run_times": {"this_property": ["r²SCAN single point with band energies, 2 runs (10 atoms, 81 k-points): 5 s (bands at 1 k-point) and 11 s (bands at 74 k-points) on 4 vCPUs (AMD EPYC).", "r²SCAN single point with band energies, 4 runs (10 atoms, 81 k-points): from 7 s (bands at 302 k-points) to 10 s (bands at 320 k-points) on 16 vCPUs (AMD EPYC), summing to 35 s.", "BoltzTraP2, band interpolation and Boltzmann transport (10 atoms, 5 bands, 607 irreducible k-points): 8 s on 4 vCPUs (Intel Xeon).", "Together these used 11 vCPU-minutes."]}}